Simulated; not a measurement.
{"formula": "LaAu2Sn2", "space_group": "P2_1/m", "property": "orbital make-up of the electronic states", "method": {"name": "r²SCAN, with Löwdin's projections of the states", "program": "our DFT code", "known_error": "In our tests on 61 crystals, our DFT code and VASP agreed within 0.05 eV on a centre and 1 point on a share nine times in ten, but another choice of orbitals often changes a share by 10 to 60% of itself, and typically moves a centre by 0.1 eV, or by 0.3 for an early metal's d and 0.7 for a metal's p."}, "notes": ["Our DFT code projects the states on free atoms' orbitals, made orthogonal by Löwdin's method, and our own script averages over energy, so counts and shares are approximate.", "A shell's centre is the mean energy of the middle 80% of its filled states, over all its element's atoms, and its marks are the means around their 10% and 90% points. Its count includes its share of the bonds, so a formally empty shell has one too.", "Energies are from the Fermi level, and states are counted down to −12 eV, or −17 for La 5d, Sn 5s and Sn 5p. A shell may have gaps between its marks, so its centre is a mean and needn't be a level. Weight in a distant band can pull a mark far out, and the centre too.", "Densities of states are of both spins, and are converged to about 5%, except beside narrow peaks and in dips. Those at the Fermi level are averaged over about 0.1 eV, so beside a steep edge they take in its tail.", "The rest of the states lies in shells that aren't named, such as most elements' outer s, or in no orbital, as between the atoms. Most metals' empty p shells aren't projected on, so their neighbours' counts and shares take in part of that weight.", "The d shell of La is wide enough to take in part of the neighbours' states, so its weight in the filled states and at the Fermi level can be too high.", "The f shell of La is empty in the free atom, so its count is mixed in from other states, and its weight in the filled states and at the Fermi level depends much on the projection.", "These states are calculated without spin–orbit coupling, which would split Au 5d and Sn 5p."], "structure": {"cell": {"a": 4.692, "b": 4.7, "c": 11.116, "beta": 91.18}, "sites": [["La", "2e", 0.2433, 0.25, 0.2382], ["Au", "2e", 0.198, 0.25, 0.6377], ["Au", "2e", 0.8038, 0.25, 0.0058], ["Sn", "2e", 0.3009, 0.25, 0.8736], ["Sn", "2e", 0.7179, 0.25, 0.495]], "relaxed_in": "r²SCAN", "starting_structure": "a calculated one from the Alexandria database"}, "values": {"filled_shells": {"La 5d": {"electrons_per_atom": 2.1, "centre_eV": -2.42, "lower_mark_eV": -7.1, "upper_mark_eV": -0.4}, "La 4f": {"electrons_per_atom": 0.2, "centre_eV": -1.58, "lower_mark_eV": -5.3, "upper_mark_eV": -0.2}, "Au 5d": {"electrons_per_atom": 9.6, "centre_eV": -5.17, "lower_mark_eV": -6.2, "upper_mark_eV": -3.7}, "Sn 5s": {"electrons_per_atom": 1.5, "centre_eV": -7.62, "lower_mark_eV": -10.0, "upper_mark_eV": -2.3}, "Sn 5p": {"electrons_per_atom": 2.9, "centre_eV": -3.26, "lower_mark_eV": -6.7, "upper_mark_eV": -0.7}}, "states_at_the_fermi_level_per_eV_per_atom": 0.37, "mean_states_per_eV_per_atom_in_ranges_from_the_fermi_level": {"−1.5 to 0 eV": 0.48, "−0.3 to 0 eV": 0.37, "0 to 0.3 eV": 0.38, "0 to 1.5 eV": 0.54}, "shares_at_the_fermi_level_percent": {"Sn 5p": 38, "La 5d": 30, "Au 5d": 10, "La 4f": 7, "Sn 5s": 4, "the rest": 10}, "states_at_the_fermi_level_per_eV_per_atom_of_its_element": {"La 5d": 0.57, "La 4f": 0.13, "Au 5d": 0.091, "Sn 5s": 0.04, "Sn 5p": 0.36}}, "ground_state": {"method": "r²SCAN", "program": "our DFT code", "energy_above_hull_meV_per_atom": 0, "magnetic_order": "none"}, "notes_on_the_results": {"notes": ["Within 1.5 eV of the Fermi level the density of states, per eV and atom and averaged over about 0.1 eV, is highest (3.74) at the upper end of that range. Within 1.5 eV of the Fermi level it is lowest (0.14) at +0.60 eV."]}, "run_times": {"this_property": ["Our DFT code, r²SCAN single point with density of states (10 atoms, 256 k-points, 1,176-point k-mesh for the density of states): 50 s on 16 vCPUs (AMD EPYC)."]}}